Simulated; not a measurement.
{"formula": "Ga2S3", "space_group": "Cc", "property": "relaxed structure and ground state", "method": {"name": "optB88-vdW", "program": "VASP 6.6.1", "in_general": "The crystal is relaxed with density functional theory in VASP, a plane-wave PAW code, using optB88-vdW, a nonlocal van der Waals functional, with spin. DFT starts from a learned potential's guess (PET-MAD or PET-OMat) where that lies near the starting structure, and from the starting structure too where the guess goes far. A few collinear magnetic orders are tried wherever a moment survives, and the relaxation keeps the starting symmetry unless such an order lowers it. All this is at 0 K, for perfectly ordered crystals, without zero-point energy, spin–orbit coupling or a Hubbard U. VASP gives the energies, forces and stresses, and our own optimiser moves the atoms and the cell, with the stress corrected for the finite cutoff."}, "values": {"volume_Å3_per_atom": 22.06, "density_g_per_cm3": 3.55, "formation_energy_eV_per_atom": -0.723, "band_gap_eV": 1.58, "least_direct_gap_eV": 1.58, "magnetic_order": "none"}, "structure": {"cell": {"a": 11.221, "b": 6.459, "c": 7.106, "beta": 121.06}, "sites": [["Ga", "4a", 0, 0.0673, 0], ["Ga", "4a", 0.1585, 0.4029, 0.4915], ["S", "4a", 0.0241, 0.4172, 0.107], ["S", "4a", 0.2065, 0.0856, 0.6346], ["S", "4a", 0.3619, 0.4029, 0.1146]], "relaxed_in": "optB88-vdW", "starting_structure": "a measured one from the Crystallography Open Database", "before_relaxation": {"space_group": "Cc", "cell": {"a": 11.107, "b": 6.395, "c": 7.021, "beta": 121.17}, "sites": [["Ga", "4a", 0, 0.0679, 0], ["Ga", "4a", 0.1581, 0.4023, 0.4905], ["S", "4a", 0.0262, 0.416, 0.1072], ["S", "4a", 0.2053, 0.0861, 0.6318], ["S", "4a", 0.3625, 0.4075, 0.1157]]}}, "measured": ["Measured at 294 K: a = 11.107 Å, b = 6.395 Å, c = 7.021 Å and β = 121.17° (Zeitschrift für Kristallographie - New Crystal Structures 216, 327, 2001; COD 8101056). The relaxed volume is 3.4% larger. In the measured cell, the relaxed fractional coordinates put every atom within 0.04 Å of its measured place."], "notes_on_the_results": {"notes": ["Relaxed Ga₂S₃: space group Cc, 10 atoms in the primitive cell, 22.06 Å³ per atom, 3.55 g/cm³", "Neighbours: Ga1 has 4 S at 2.23 to 2.36 Å [GaS₄ tetrahedron, angles 101 to 117°]. Ga2 has 4 S (1 at 2.23, 2 at 2.34 and 1 at 2.36 Å) [GaS₄ tetrahedron, angles 104 to 115°]. S1 has 3 Ga (1 at 2.34, 1 at 2.35 and 1 at 2.36 Å). S2 has 2 Ga at 2.23 Å (105° apart). S3 has 3 Ga (2 at 2.34 and 1 at 2.36 Å). The shortest Ga–Ga distance is 3.54 Å.", "Formation energy: −0.723 eV per atom, from α-Ga (space group Cmce) and orthorhombic S₈ (space group Fddd).", "Magnetism: no moments survive from a start with parallel spins.", "Band gap (optB88-vdW): 1.58 eV, direct, at Γ."]}, "run_times": {"this_calculation": ["VASP, optB88-vdW single point, 2 runs (10 atoms): 62 s (3×3×3 k-mesh, spin-polarised, light settings) and 67 s (100 k-points) on 16 vCPUs.", "The learned potential PET-OMat, finite-difference Hessian to precondition DFT's relaxation (10 atoms): 10 s on 4 vCPUs (Intel Xeon).", "VASP, optB88-vdW relaxation (10 atoms, 3×3×3 k-mesh, 3 steps): 66 s on 16 vCPUs (AMD EPYC).", "VASP, optB88-vdW single point with band energies (10 atoms, 48 k-points, bands at 113 k-points): 78 s on 16 vCPUs (AMD EPYC).", "Together these used 73 vCPU-minutes."]}}